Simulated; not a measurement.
{"formula": "K3Sr2IrO6", "space_group": "C2/m", "property": "Mössbauer parameters", "of": {"nucleus": "193Ir"}, "method": {"name": "r²SCAN", "program": "dft", "known_error": "These runs use the DFT code's usual PAW data, as the ground state did."}, "notes": ["The hyperfine field rests on the calculated magnetic order, leaves out its orbital and dipolar parts, which can be as large, and isn't given as a value. It has hardly been tested at this nucleus, and may be several times off.", "Spin–orbit coupling is left out, which can move the gradients at and beside Ir. In our tests it moved some heavy elements' by next to nothing, and Bi's in Bi₂Se₃ by over half.", "The gradients are those of the magnetic state, whose order, uneven filling of the orbitals or slight distortion can give a site a gradient or an asymmetry that the structure's symmetry forbids.", "The gradient at Ir depends on how its open d shell is filled, which spin–orbit coupling, left out here, can change. In our tests on four salts of Fe with nearly degenerate d orbitals, the splittings were mostly 1.6 to 3 times too large.", "The remaining notes are on the crystal's structure and ground state.", "The ground state's two gaps alone don't show whether spin–orbit coupling has inverted the bands.", "With spin–orbit coupling a gap in r²SCAN is usually too narrow, unless the bands are inverted, so it needn't be nearer the real one than the gap without.", "The magnetic orders were compared without spin–orbit coupling, which is strong on Ir, and can change which is lowest.", "r²SCAN can choose the wrong magnetic order, or give one to a crystal that really has none."], "caution": "The crystal's structure or ground state is in some doubt; see the notes after the results.", "values": {"sites": {"Ir": {"isomer_shift_mm_per_s": -0.44, "quadrupole_splitting_mm_per_s": 3.23, "Vzz_1e21_V_per_m2": 21.0, "asymmetry": 0.07, "Vzz_axis": "towards a neighbouring O", "contact_hyperfine_field_T": null}}}, "structure": {"cell": {"a": 6.054, "b": 10.487, "c": 6.413, "beta": 108.29}, "sites": [["K", "2a", 0, 0, 0], ["K", "4g", 0, 0.3352, 0], ["Sr", "4h", 0, 0.1688, 0.5], ["Ir", "2d", 0, 0.5, 0.5], ["O", "4i", 0.2948, 0, 0.6834], ["O", "8j", 0.2055, 0.3597, 0.693]], "relaxed_in": "r²SCAN", "starting_structure": "a calculated one, made by putting other elements into a structure from the Materials Project or the Crystallography Open Database and relaxing it with the learned potential PET-OMat"}, "ground_state": {"method": "r²SCAN", "program": "dft", "energy_above_hull_meV_per_atom": 35, "magnetic_order": "antiferromagnetic"}, "notes_on_the_results": {"notes": ["The parameters are for atoms at rest. Velocities are for the γ ray of 73 keV. The splitting has the sign of eQVzz, for the ground level's tabulated quadrupole moment Q of +751 mb (Stone, IAEA, INDC(NDS)-0833, 2021).", "At Ir the calculation gives a contact hyperfine field of size 64.0 T.", "By Löwdin's projections in the DFT code, Ir's d orbitals hold 6.78 electrons, and dxy + dx²−y² − (dxz + dyz)/2 − dz² is +0.52, with z along the axis of Vzz. These counts move charge from anions to cations, so they compare only between sites with like neighbours, and to about 0.03 electron. A positive imbalance makes Vzz more positive, but uneven p orbitals, which aren't counted, often outweigh it.", "The isomer shift is against Ir metal, from the density at the nucleus by a straight line that is fitted to the measured shifts of 7 sites. So few sites make the known error itself unsure, and five of them are complex ions, which we calculated in salts of our own choice.", "The remaining notes are on the crystal's structure and ground state.", "Without a U, the gap in r²SCAN of a compound with moments on an open d shell can be several times too narrow.", "By the formula's charges, its Ir has four 5d electrons, and in an octahedron spin–orbit coupling usually leaves such an ion with no moment (J = 0). So the real crystal may well have no moments on Ir, and no order of them. In our tests K₂OsBr₆ and Ba₂YIrO₆ kept their moments even with the coupling, though both are really non-magnetic (Warzanowski et al., doi:10.1103/PhysRevB.108.125120, 2023; and Hammerath et al., arXiv:1707.06027, 2017)."]}, "run_times": {"this_property": ["r²SCAN single point with electric field gradients (24 atoms, 108 k-points, spin-polarised): 70 s on 4 vCPUs (Intel Xeon).", "r²SCAN single point (24 atoms, 108 k-points, spin-polarised): 62 s on 16 vCPUs (Intel Xeon).", "Together these used 21 vCPU-minutes."]}}